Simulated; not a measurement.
{"formula": "Fe3B7O13Cl", "space_group": "R3c", "property": "band gap", "method": {"name": "HSE06, without phonons or spin–orbit coupling", "program": "dft", "known_error": "In our tests on 44 magnetic insulators of 3d metals, HSE06 missed the measured gap, mostly an edge of absorption, by 0.7 eV on average, and was usually too wide."}, "notes": ["Excitations within a partly filled d shell can absorb light far below this gap.", "Coordinates of k are in the reciprocal axes of the conventional cell.", "The remaining notes are on the crystal's structure and ground state.", "r²SCAN+U can choose the wrong magnetic order, or give one to a crystal that really has none."], "values": {"band_gap_eV": 4.13, "gap_type": "direct", "valence_top_at": "Γ", "conduction_bottom_at": "Γ", "least_direct_gap_eV": 4.13, "sizes_of_the_largest_moments_within_atomic_spheres_μB": {"Fe": 3.42}}, "structure": {"cell": {"a": 8.639, "c": 21.053}, "sites": [["Fe", "18b", 0.0381, 0.5184, 0], ["B", "6a", 0, 0, 0.1094], ["B", "18b", 0.0051, 0.501, 0.2558], ["B", "18b", 0.0997, 0.2023, 0.4773], ["O", "6a", 0, 0, 0.493], ["O", "18b", 0.0009, 0.1591, 0.612], ["O", "18b", 0.0231, 0.2246, 0.9185], ["O", "18b", 0.0303, 0.4443, 0.6943], ["O", "18b", 0.0752, 0.3786, 0.1354], ["Cl", "6a", 0, 0, 0.2738]], "relaxed_in": "r²SCAN+U (U = 2.5 eV on Fe)", "starting_structure": "a measured one from the Crystallography Open Database"}, "ground_state": {"method": "r²SCAN+U", "program": "dft", "energy_above_hull_meV_per_atom": 0, "band_gap_eV": 3.42, "magnetic_order": "antiferromagnetic"}, "notes_on_the_results": {"notes": ["The valence bands are as high at the zone-boundary point k = (0.5, 0, 0.5), to within 0.01 eV."]}, "run_times": {"this_property": ["HSE06 single point with band energies (48 atoms, 16 k-points, bands at 2 k-points, spin-polarised): 2.7 min on 16 vCPUs (AMD EPYC)."]}}